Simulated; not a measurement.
{"formula": "EuNi2SiP", "space_group": "I4mm", "property": "plasma frequency and Fermi velocity", "method": {"name": "r²SCAN", "program": "The DFT code and BoltzTraP2 26.3.1", "known_error": "In our tests on 28 metals, its plasma frequencies missed the measured ones by 13% in the median and were mostly too high, most of all in the magnets Fe and FeSn, at 1.7 and 2.6 times the measured."}, "notes": ["BoltzTraP2 interpolated the bands from 240 irreducible k-points. The sums over the Fermi surface are at 300 K, without spin–orbit coupling, averaged over magnetic domains. The plasma frequency is Drude's, unscreened. All electrons are taken to have one mean free path λ, which isn't calculated. Correlations that make electrons heavier are left out.", "These are the figures of the magnetic order that is given, and can change much with that order.", "The remaining notes are on the crystal's structure and ground state.", "r²SCAN puts Eu's filled 4f levels too high, which narrows the gap of a compound of divalent Eu or closes it, and its volume can be 5% too small. It also binds trivalent Eu too weakly, by about 0.6 eV for each Eu atom beyond its usual error, in our test against measurement.", "r²SCAN can choose the wrong magnetic order in a metal."], "structure": {"cell": {"a": 3.965, "c": 9.53}, "sites": [["Eu", "2a", 0, 0, 0], ["Ni", "4b", 0, 0.5, 0.246], ["Si", "2a", 0, 0, 0.3688], ["P", "2a", 0, 0, 0.6255]], "relaxed_in": "r²SCAN", "starting_structure": "a calculated one from the Open Quantum Materials Database"}, "values": {"plasma_frequency_eV": 3.32, "rms_fermi_velocity_1e5_m_per_s": 3.03, "resistivity_times_mean_free_path_1e-16_ohm_m2": 14.6, "lowest_plasma_frequency_eV": 3.15, "highest_plasma_frequency_eV": 3.64, "resistivity_times_mean_free_path_along_best_axis_1e-16_ohm_m2": 12.1, "resistivity_times_mean_free_path_along_worst_axis_1e-16_ohm_m2": 16.4}, "ground_state": {"method": "r²SCAN", "program": "dft", "energy_above_hull_meV_per_atom": 8, "magnetic_order": "antiferromagnetic"}, "notes_on_the_results": {"notes": ["The plasma frequency is 3.15 eV in the ab plane and 3.64 along c, with a root mean square of 3.32. On their own k-mesh, these sums have 0.69 states per eV and atom at the Fermi level.", "The resistivity times λ is 16.4 × 10⁻¹⁶ Ω m² in the ab plane and 12.1 along c, with a harmonic mean of 14.6."]}, "run_times": {"this_property": ["r²SCAN single point with band energies, 3 runs (10 atoms, 600 k-points, spin-polarised): from 18 s (bands at 108 k-points) to 50 s (bands at 320 k-points) on 16 vCPUs, summing to 1.8 min.", "BoltzTraP2, band interpolation and Boltzmann transport, 2 runs (10 atoms, 22 bands): 5 s (108 irreducible k-points) and 8 s (240 irreducible k-points) on 4 vCPUs (AMD EPYC).", "Together these used 29 vCPU-minutes."]}}